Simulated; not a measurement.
{"fragment": "AlHI", "formula": "AlHI", "face": "IrAl(110)", "about": "Part of a network of reactions for the thermal atomic layer deposition of IrAl on itself. The slab was cut from the crystal at rev-vdW-DF2's lattice (a = 3.006 Å), and is 6.5 Å thick, with its lowest 50% of atoms held and Al and Ir outermost. In rev-vdW-DF2 it had the lowest surface energy, by only 1 to 3%, of 8 endings of 5 low-index faces that aren't polar, each in its smallest cell, at chemical potentials midway between those of the film's equilibria with its two neighbouring solids. In rev-vdW-DF2's tests of this slab with Cl, CO and an adatom, a finer k-mesh than the energies' moved an energy of adsorption by up to 0.04 eV (2.2%), a wider cell (where the site was the same) by 0.02 eV (1.0%), and more held layers by 0.08 eV (4.1%), where the percentages are of those energies' mean size.", "method": "Plane-wave PAW DFT. rev-vdW-DF2 made the structures and vibrations, from starts that learned potentials proposed, and r²SCAN+rVV10, optB88-vdW and RPBE are single points on those structures. optB88-vdW is close kin to rev-vdW-DF2, so their agreement shows little, and RPBE has no dispersion, so it binds large fragments too weakly. A star marks what is adsorbed. Each fragment is alone in its cell on a clean face, where a film that grows is crowded and rough. Energies are electronic, with no zero-point energy unless they say so. The slab is Al32Ir32, with its lowest 32 atoms held, in a cell of 1.02 nm² by 22.5 Å, with a dipole correction. Its k-mesh is 2×2 shifted for structures and 3×3 for energies, which are extrapolated from a Gaussian smearing of 0.2 eV. Each energy had a search for lower electronic states. rev-vdW-DF2's also tested for a magnet, and the other methods have spin only where it found one. Free molecules and solids were relaxed in rev-vdW-DF2 too, in cells and meshes of their own, and each method has one cutoff for them and the slab. Atoms count as bonded within 1.22 times the sum of their covalent radii plus 0.1 Å, and hollows of different stacking aren't told apart. Wavenumbers are with the slab held still, so by the reduced mass the stretch of a bond to one of its atoms is too low, by up to about half where that atom is much the lighter.", "search": "The learned potential PET-MAD relaxed 40 starts, which were made by docking it at random sites. It then tried 16 changes to the lowest. Another learned potential relaxed 96 more starts. DFT relaxed 7 of the proposed structures.", "known_errors": ["Against 9 binding energies of H, O and small molecules on Ru, Rh and Ir, derived from measurements, the mean absolute error was 0.33 eV (29% of the mean size) in rev-vdW-DF2, 0.49 (43%) in r²SCAN+rVV10, 0.33 (29%) in optB88-vdW and 0.29 (25%) in RPBE. In rev-vdW-DF2, all of them were too strong. RPBE's error is mostly that of NH₃ and two alkanes, which it binds too weakly or not at all. In rev-vdW-DF2, 7 differences between them of over 0.2 eV (0.61 on average) were 25% off, and 100% had the right sign. So rev-vdW-DF2 missed our pass mark (0.2 eV and 25%, with differences under 50% off and 85% right in sign). Trends between faces are barely tested. No measured case had a halogen, a precursor or a large ligand, or was on Mo or a compound.", "In all 26 whole reactions that were checked against tabulated enthalpies (of metal halides, carbonyls and RuO₄), all four methods put the way from the gaseous precursor to the film too far uphill, by a mean 1.6 to 1.9 eV a molecule (47% to 57% of the mean size). Their spread doesn't show this error, and how it's shared among the steps is unknown.", "A random 75 early fragments were searched again, about three times as hard and from another seed. In rev-vdW-DF2 that found a state over 0.1 eV lower (3% of a mean formation energy) in 6 of them, by at most 0.8 eV. The larger ones among them had had about 50 to 65 starts on PET-MAD, where later ones have 112."], "first_starts_that_became_something_else_on_PET-MAD": {"AlI* + H*": 18, "AlH* + I*": 11}, "formation_energy_eV": {"reaction": "Al(solid) + HI(g) → AlHI*", "rev-vdW-DF2": -3.38, "r²SCAN+rVV10": -3.76, "optB88-vdW": -3.43, "RPBE": -2.98, "range": "0.78 eV, 23% of their mean size (0.38 eV without RPBE)", "signs": "agree"}, "in_rev-vdW-DF2": {"bonded": "Al to 2 Al and 2 Ir; H to 1 Ir", "bonds_to_the_slab_Å": {"Al1–Ir(s)": [2.38, 2.52], "Al1–Al(s)": [2.92, 2.94], "H2–Ir(s)": [1.64]}, "own_bonds_Å": {"Al1–I3": 2.47}, "bader_charge_e": 0.99, "bader_charges_e": {"Al1": 1.88, "H2": -0.19, "I3": -0.69}, "work_function_eV": {"clean": 5.22, "with_it": 5.17}, "d_band_centre_of_the_bonded_atoms_when_clean_eV": -1.69, "largest_move_of_a_slab_atom_Å": 0.21, "wavenumbers_cm-1": "16 27 107 124 210 214 471 568 1960", "poses_and_their_eV_above_it_on_the_structures_mesh": [["Al to 2 Al and 2 Ir; H to 1 Ir", 0.0], ["Al to 1 Ir; I to 1 Ir", 0.65]], "structure_Å": "Al1 0.00 0.00 1.81; H2 1.29 1.64 1.55; I3 0.06 0.09 4.28; Al(s) -1.71 1.39 -0.10; Al(s) 1.90 -1.17 -0.10; Ir(s) 0.99 1.39 -0.04; Ir(s) -0.76 -1.10 -0.17"}, "doubts": ["Some of these results are doubtful; see the notes after them."], "notes_on_the_results": {"doubts": ["It is 0.65 eV higher in rev-vdW-DF2 in the lowest pose found with no bond past the usual limit.", "In DFT 3 of its 7 starts didn't stay whole, and the lowest of those became AlH* + I*, so this minimum may be a high and short-lived one, whose energy is no guide to how strongly the face binds it."]}, "run_times": ["a search for a fragment's poses with the learned potential PET-MAD (67 atoms): 94 s on 16 vCPUs (AMD EPYC).", "relaxations with a learned potential, and not DFT (67 atoms): 11 s on one shared H100.", "rev-vdW-DF2 relaxation of a slab, 8 runs (64 to 67 atoms): 18 to 226 s each on 16 vCPUs (AMD EPYC, Intel Xeon).", "rev-vdW-DF2 single point on a slab, with a search for lower electronic states, 3 runs (64 to 67 atoms): 18 to 524 s each on 16 vCPUs (AMD EPYC, Intel Xeon).", "r²SCAN+rVV10 single point on a slab, with a search for lower electronic states, 2 runs (64 to 67 atoms): 67 to 101 s each on 16 vCPUs (AMD EPYC).", "optB88-vdW single point on a slab, with a search for lower electronic states, 2 runs (64 to 67 atoms): 24 to 32 s each on 16 vCPUs (AMD EPYC).", "RPBE single point on a slab, with a search for lower electronic states, 2 runs (64 to 67 atoms): 18 to 81 s each on 16 vCPUs (AMD EPYC, Intel Xeon).", "rev-vdW-DF2 force constants of an adsorbate by finite differences in the DFT code (67 atoms): 463 s on 16 vCPUs (Intel Xeon)."]}